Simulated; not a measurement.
{"formula": "BaMnSn2Se4", "space_group": "Cmcm", "property": "lattice thermal conductivity", "of": {"temperature_K": 300}, "method": {"name": "harmonic phonons by finite displacements in r²SCAN+rVV10", "program": "Our DFT code for the forces and phonopy 4.13 for the interpolation, with our own scripts for the force constants and sums", "known_error": "In our tests of r²SCAN, 11 of 136 crystals with a measured structure had an imaginary mode, and in 7 crystals whose lowest mode was at 20i to 73i cm⁻¹, VASP's lay within 9 cm⁻¹ of it."}, "notes": ["Its magnetic state has less symmetry than its space group, as has any distortion that comes with it, which can split modes, and where it makes two kinds of one named point, the softer is listed.", "Wavevectors q are in the reciprocal axes of the conventional cell.", "The values leave out spin–orbit coupling.", "The remaining notes are on the crystal's structure and ground state.", "Without a U, the gap in r²SCAN+rVV10 of a compound with moments on an open d shell can be several times too narrow.", "r²SCAN+rVV10 can choose the wrong magnetic order, or give one to a crystal that really has none."], "values": {"conductivity_W_per_m_K": null}, "structure": {"cell": {"a": 4.265, "b": 14.354, "c": 14.79}, "sites": [["Ba", "4c", 0, 0.1113, 0.25], ["Mn", "4c", 0, 0.841, 0.25], ["Sn", "8f", 0, 0.3702, 0.0488], ["Se", "4a", 0, 0, 0], ["Se", "4c", 0, 0.4362, 0.25], ["Se", "8f", 0, 0.2718, 0.6214]], "relaxed_in": "r²SCAN+rVV10", "starting_structure": "a calculated one from the Alexandria database"}, "ground_state": {"method": "r²SCAN+rVV10", "program": "our DFT code", "energy_above_hull_meV_per_atom": 85, "magnetic_order": "antiferromagnetic"}, "notes_on_the_results": {"notes": ["No conductivity was calculated, since the Boltzmann equation needs every phonon to be real.", "There are imaginary modes at 8 of the 8 wavevectors that were calculated. The lowest calculated mode is 33i cm⁻¹ at q = (1/2, 1/2, 0). It has 50% of its kinetic energy on Se and 42% on Ba. Se moves furthest. So the crystal would distort at 0 K, unless zero-point motion prevents it. Heat can make such a structure stable, which harmonic phonons can't show."]}, "run_times": {"this_property": ["Our DFT code, r²SCAN+rVV10 single point, 124 runs (spin-polarised): from 63 s to 9.3 min (both of those: 32 atoms, 80 k-points) on 16 vCPUs, summing to 6.5 h.", "Our DFT code, PBEsol+U single point (32 atoms, 12 k-points, spin-polarised): 30 s on 4 vCPUs (AMD EPYC).", "Our DFT code, PBEsol+U single point (32 atoms, 48 k-points, spin-polarised): 24 s on 16 vCPUs (AMD EPYC).", "Our DFT code, PBEsol+U relaxation (32 atoms, 24 k-points, spin-polarised, 5 steps): 20 s on 16 vCPUs (AMD EPYC).", "Our DFT code, PBEsol+U single point with band energies, 2 runs (32 atoms, 48 k-points, spin-polarised): 53 s (bands at 24 k-points) and 91 s (bands at 81 k-points) on 16 vCPUs (AMD EPYC).", "Our DFT code, PBEsol+U DFPT permittivity and Born charges with their ground state (32 atoms, 48 k-points, 112-point k-mesh for the density and further k-points of its own for the field's response, spin-polarised): 17 min on 32 vCPUs (Intel Xeon).", "phonopy, phonon spectrum and thermal properties from given force constants (16 atoms): 4 s on 4 vCPUs (AMD EPYC).", "phonopy, phonon density of states from given force constants (16 atoms): 2 s on 4 vCPUs (AMD EPYC).", "Together these used 114 vCPU-hours."]}}